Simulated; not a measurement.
{"formula": "RbLuPo2", "space_group": "R-3m", "property": "relaxed structure and formation energy", "method": {"name": "r²SCAN+rVV10", "program": "our DFT code", "known_error": "On compounds with a large volume per atom in our tests, it missed measured formation enthalpies by 0.06 eV per atom and volumes by 1.7% on average."}, "notes": ["A learned potential took the relaxation's first steps, and DFT finished it. No distortion of lower symmetry was looked for, except any that an order of spins or orbitals brings, so the crystal may be unstable against one.", "The values with spin–orbit coupling rest on a further run, with no atom moved. All the others leave it out. In our tests on six compounds, our DFT code and VASP differed by 0.01 eV per atom on average in the coupling's effect on the formation energy.", "The hull is built from a list of measured and predicted phases of these elements, in the same method. Most of those were relaxed by a learned potential and then loosely by DFT, which in a few left the potential's cell as it was.", "Without spin–orbit coupling, which lowers free atoms of Tl, Pb, Bi and Po, the cohesive energy is too high.", "The density takes Po's mass number as 209.", "Nearly all the compounds of Po from which the hull is built are copies of like elements' compounds, so a missing competing phase is likelier than usual.", "Polonium has no stable isotope, so this crystal is radioactive.", "Without spin–orbit coupling, the gap in r²SCAN+rVV10 of a compound of Pb, Bi or Po can be far wider than the real one, as it is in PbTe and Bi₂Te₃.", "With spin–orbit coupling a gap in r²SCAN+rVV10 is usually too narrow, so it needn't be nearer the real one than the gap without."], "caution": "Some of these results are doubtful; see the notes after them.", "values": {"formation_energy_eV_per_atom": -1.28, "energy_above_hull_meV_per_atom": 0, "cohesive_energy_eV_per_atom": 3.86, "band_gap_eV": 1.43, "gap_is_direct": false, "least_direct_gap_eV": 1.85, "density_g_per_cm3": 7.41, "volume_Å3_per_atom": 37.99, "magnetic_order": "none", "formation_energy_with_spin_orbit_eV_per_atom": -1.176, "band_gap_with_spin_orbit_eV": 0.61, "least_direct_gap_with_spin_orbit_eV": 1.04, "dimensions_of_bonding": 3, "is_polar": false, "nearest_neighbours_Å": {"Lu–Po": 3.13, "Rb–Po": 3.67}, "neighbours": {"Rb": "6 Po at 3.67 Å and 6 Rb at 4.51 Å", "Lu": "6 Po at 3.13 Å [octahedron]", "Po": "3 Lu at 3.13 Å and 3 Rb at 3.67 Å"}, "lowest_mixture_of_other_formulas": [{"formula": "RbLu5Po8", "space_group": "C2/m", "share_of_atoms": 0.7, "formation_energy_eV_per_atom": -1.222, "structure_is_by_analogy": true}, {"formula": "Rb2Po", "space_group": "Pnma", "share_of_atoms": 0.3, "formation_energy_eV_per_atom": -1.068, "structure_is_by_analogy": true}], "energy_above_that_mixture_meV_per_atom": -104}, "structure": {"cell": {"a": 4.514, "c": 25.826}, "sites": [["Rb", "3a", 0, 0, 0], ["Lu", "3b", 0, 0, 0.5], ["Po", "6c", 0, 0, 0.2335]], "relaxed_in": "r²SCAN+rVV10", "before_relaxation": {"source": "a guess, made by putting other elements into another crystal's structure, with its cell estimated from like compounds, by learned potentials and a fit to DFT's volumes", "space_group": "R-3m", "cell": {"a": 4.533, "c": 25.938}, "sites": [["Rb", "3a", 0, 0, 0], ["Lu", "3b", 0, 0, 0.5], ["Po", "6c", 0, 0, 0.2332]]}}, "notes_on_the_results": {"notes": ["The formation energy is relative to bcc Rb, hcp Lu (ferromagnetic in r²SCAN+rVV10, unlike the real metal; the moments lower that metal by about 25 meV per Lu atom) and simple cubic Po.", "Another structure of this formula, one built by analogy with a form of RbYTe₂, in space group P6_3/mmc, lies 3 meV per atom above the crystal, which counts as a tie, and has nearly the same volume.", "The relaxed crystal is itself among the listed phases, one built by analogy with a form of RbSmTe₂.", "No moments survive from a start with parallel spins.", "The band gap is indirect, from Γ to the zone-boundary point k = (0, 0.5, 1). The least direct gap lies at Γ. Here k is in the reciprocal axes of the conventional cell."]}, "run_times": {"relaxation_and_ground_state": ["The learned potential PET-MAD, first guess at the structure, which DFT may not use (4 atoms): 11 s on 4 vCPUs (AMD EPYC).", "Our DFT code, r²SCAN+rVV10 single point, 2 runs (4 atoms): 10 s (49 k-points) and 32 s (64 k-points, spin-polarised) on 4 vCPUs (Intel Xeon).", "Our DFT code, r²SCAN+rVV10 relaxation, 2 runs (4 atoms): 56 s (256 k-points, 3 steps) and 2.2 min (64 k-points, 11 steps) on 4 vCPUs (Intel Xeon).", "Our DFT code, r²SCAN+rVV10 single point with band energies, 2 runs (4 atoms, 64 k-points): 15 s (bands at 13 k-points) and 22 s (bands at 48 k-points) on 4 vCPUs (Intel Xeon).", "Our DFT code, r²SCAN+rVV10+SOC single point with band energies (4 atoms, 49 k-points, bands at 9 k-points): 65 s on 4 vCPUs (Intel Xeon).", "Our DFT code, r²SCAN+rVV10+SOC single point with band energies (4 atoms, 49 k-points, with a search for the band edges over many further k-points): 50 s on 16 vCPUs (Intel Xeon).", "Together these used 36 vCPU-minutes."]}}